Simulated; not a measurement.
{"formula": "KNiF3", "space_group": "Pm-3m", "property": "the elastic constants, and the bulk, shear and Young's moduli", "method": {"name": "small strains, starting from the crystal as relaxed in MS2", "program": "VASP 6.6.1", "run_in": "MS2", "as_run": ["VASP strained the relaxed crystal, in MS2."], "in_general": "The cell is strained slightly along each independent direction, its atoms are relaxed, and the elastic constants are read from the stresses, in the ground state's own method and magnetic order. The moduli are Hill's means for a dense polycrystal at 0 K. They say how a perfect crystal gives at first, and nothing of when it yields or breaks. Our DFT code, VASP or ABINIT gives the forces and stresses, and our own scripts fit the constants to them. Outside our DFT code they also relax the atoms, and they correct VASP's stress for its cutoff."}, "notes": ["VASP strained the relaxed crystal, in MS2."], "structure": {"cell": {"a": 4.007}, "sites": [["K", "1a", 0, 0, 0], ["Ni", "1b", 0.5, 0.5, 0.5], ["F", "3c", 0, 0.5, 0.5]], "relaxed_in": "MS2", "starting_structure": "a measured one from the Crystallography Open Database"}, "values": {"bulk_modulus_in_GPa": 89, "shear_modulus_in_GPa": 46, "Young's_modulus_in_GPa": 118}, "notes_on_the_results": {"notes": ["Elastic constants in GPa (atoms relaxed under strains of about 1%): C₁₁ = 170, C₁₂ = 47.9, C₄₄ = 38.5.", "A polycrystal, by Hill's mean: bulk modulus 88.6 GPa, shear modulus 46.3 GPa, Young's modulus 118 GPa, Poisson's ratio 0.28."]}, "run_times": {"this_calculation": ["The learned potential PET-OMat, finite-difference Hessian to precondition DFT's relaxation, 3 runs (10 atoms): 1 s each on 4 vCPUs (Intel Xeon), summing to 3 s.", "VASP, MS2 relaxation in a fixed cell for the elastic constants, 3 runs (10 atoms, 5×5×5 k-mesh, spin-polarised, 1 step): 2.6 to 6.6 min each on 16 vCPUs (AMD EPYC), summing to 16 min.", "Together these used 4.2 vCPU-hours."]}}